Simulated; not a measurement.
{"formula": "RbGeTaSe5", "space_group": "P-1", "property": "Bader charges", "method": {"name": "r²SCAN+rVV10, with Bader's analysis of the density", "program": "our DFT code", "known_error": "In our tests on over 100 crystals, our DFT code's and VASP's mean charges of an element differed by 0.01 e in the median, and by about 0.3 e at most, in perchlorates, where our DFT code's match a calculation with all the electrons."}, "notes": ["Sites are numbered by element in the order of the structure's list, and are given only where an element's atoms differ by 0.05 e or more.", "A Bader charge is not an oxidation state: in a salt it's usually smaller, and in an alloy it also counts how the atoms share the space.", "Our own script averages the atoms' charges, and gives any maximum of the density on a bond between two like atoms of a non-metal or metalloid to those atoms.", "The values leave out spin–orbit coupling."], "caution": "The crystal's structure or ground state is in some doubt; see the notes after the results.", "structure": {"cell": {"a": 7.283, "b": 7.21, "c": 9.329, "alpha": 71.8, "beta": 79.08, "gamma": 75.23}, "sites": [["Rb", "2i", 0.0798, 0.3844, 0.3153], ["Ge", "2i", 0.4798, 0.709, 0.3807], ["Ta", "2i", 0.2593, 0.9741, 0.9964], ["Se", "2i", 0.0657, 0.756, 0.9682], ["Se", "2i", 0.1874, 0.8897, 0.2953], ["Se", "2i", 0.2711, 0.1196, 0.7003], ["Se", "2i", 0.4339, 0.6193, 0.653], ["Se", "2i", 0.4305, 0.2595, 0.9967]], "relaxed_in": "r²SCAN+rVV10", "starting_structure": "a calculated one from the Open Quantum Materials Database"}, "values": {"mean_charges_e": {"Rb": 0.84, "Ge": 1.0, "Ta": 1.95, "Se": -0.76}, "charges_of_unlike_sites_e": {"Se1": -0.85, "Se2": -0.77, "Se3": -0.74, "Se4": -0.62, "Se5": -0.82}, "mean_basin_volumes_Å3": {"Rb": 29.2, "Ge": 15.1, "Ta": 13.5, "Se": 33.1}}, "ground_state": {"method": "r²SCAN+rVV10", "program": "our DFT code", "energy_above_hull_meV_per_atom": 0, "magnetic_order": "none"}, "notes_on_the_results": {"notes": ["The remaining notes are on the crystal's structure and ground state.", "At its size, the gap in r²SCAN+rVV10 is typically 20 to 40% too narrow, by our tests, and can be under half the real one."]}, "run_times": {"this_property": ["Our DFT code, r²SCAN+rVV10 single point with Bader charges (16 atoms, 90 k-points): 42 s on 16 vCPUs (Intel Xeon)."]}}